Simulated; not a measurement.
{"formula": "Mg2TiRh4In", "space_group": "P4/mmm", "property": "electric field gradients and quadrupole couplings", "method": {"name": "r²SCAN", "program": "dft", "known_error": "In our tests on 74 crystals, 83 quadrupole couplings of various elements lay typically 10% from the measured ones, and within 25% four times in five, though small ones can be far off."}, "notes": ["The gradients are for atoms at rest. Vzz is the tensor's principal value of largest size. A coupling is the size of eQVzz/h, for the isotope's tabulated quadrupole moment Q (Stone, IAEA, INDC(NDS)-0833, 2021). A site's number counts its element's sites in the structure's order.", "Spin–orbit coupling is left out, which can move the gradients at and beside In. In our tests it moved some heavy elements' by next to nothing, and Bi's in Bi₂Se₃ by over half."], "caution": "Some of these results are doubtful; see the notes after them.", "structure": {"cell": {"a": 4.371, "c": 6.288}, "sites": [["Mg", "1a", 0, 0, 0], ["Mg", "1d", 0.5, 0.5, 0.5], ["Ti", "1b", 0, 0, 0.5], ["Rh", "4i", 0, 0.5, 0.2608], ["In", "1c", 0.5, 0.5, 0]], "relaxed_in": "r²SCAN", "starting_structure": "a calculated one from the Open Quantum Materials Database"}, "values": {"sites": {"Mg1": {"Vzz_1e21_V_per_m2": -0.24, "asymmetry": 0.0, "isotope": "25Mg", "quadrupole_coupling_size_MHz": 1.17, "highest_NQR_line_MHz": 0.35}, "Mg2": {"Vzz_1e21_V_per_m2": 0.49, "asymmetry": 0.0, "isotope": "25Mg", "quadrupole_coupling_size_MHz": 2.37, "highest_NQR_line_MHz": 0.711}, "Ti": {"Vzz_1e21_V_per_m2": -0.04, "asymmetry": 0.0, "isotope": "49Ti", "quadrupole_coupling_size_MHz": 0.265, "highest_NQR_line_MHz": 0.057}, "Rh": {"Vzz_1e21_V_per_m2": -3.25, "asymmetry": 0.69}, "In": {"Vzz_1e21_V_per_m2": 0.96, "asymmetry": 0.0, "Vzz_axis": "along c", "isotope": "115In", "quadrupole_coupling_size_MHz": 17.9, "highest_NQR_line_MHz": 2.99}}}, "ground_state": {"method": "r²SCAN", "program": "dft", "energy_above_hull_meV_per_atom": 0, "magnetic_order": "none"}, "notes_on_the_results": {"notes": ["By Löwdin's projections, In's p orbital along the axis of Vzz holds 0.85 electrons, and the two across it 0.90 each on average. These counts move charge from anions to cations, so they compare only between sites with like neighbours, and to about 0.03 electron. In our tests an imbalance of under 0.2 electron followed the gradient poorly.", "At Mg1, Mg2, Ti and Rh, a coarser mesh of k-points may change the gradient by up to a quarter, or by 0.04 × 10²¹ V/m² where it is small."]}, "run_times": {"this_property": ["r²SCAN single point with electric field gradients (8 atoms, 3,042 k-points): 7 s on 16 vCPUs (AMD EPYC).", "r²SCAN single point with electric field gradients (8 atoms, 1,536 k-points): 20 s on 4 vCPUs (AMD EPYC).", "r²SCAN single point (8 atoms, 720 k-points): 18 s on 4 vCPUs (AMD EPYC).", "Together these used 4.4 vCPU-minutes."]}}